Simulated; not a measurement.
{"formula": "ScPtSi3", "space_group": "P2/m", "property": "Bader charges", "method": {"name": "r²SCAN, with Bader's analysis of the density", "program": "our DFT code", "known_error": "In our tests on over 100 crystals, our DFT code's and VASP's mean charges of an element differed by 0.01 e in the median, and by about 0.3 e at most, in perchlorates, where our DFT code's match a calculation with all the electrons."}, "notes": ["Sites are numbered by element in the order of the structure's list, and are given only where an element's atoms differ by 0.05 e or more.", "A Bader charge is not an oxidation state: in a salt it's usually smaller, and in an alloy it also counts how the atoms share the space.", "Our own script averages the atoms' charges, and gives any maximum of the density on a bond between two like atoms of a non-metal or metalloid to those atoms.", "Electrons between the atoms, as in an electride, count as an atom's unless the density has a maximum there.", "The values leave out spin–orbit coupling."], "structure": {"cell": {"a": 4.077, "b": 3.89, "c": 10.814, "beta": 100.69}, "sites": [["Sc", "2m", 0.1749, 0, 0.345], ["Pt", "2n", 0.3581, 0.5, 0.772], ["Si", "2m", 0.4633, 0, 0.1052], ["Si", "2n", 0.0682, 0.5, 0.1106], ["Si", "2n", 0.2772, 0.5, 0.5543]], "relaxed_in": "r²SCAN", "starting_structure": "a calculated one from the Alexandria database"}, "values": {"mean_charges_e": {"Sc": 1.63, "Pt": -2.45, "Si": 0.27}, "charges_of_unlike_sites_e": {"Si1": 0.54, "Si2": 0.6, "Si3": -0.32}, "mean_basin_volumes_Å3": {"Sc": 11.5, "Pt": 26.0, "Si": 15.6}}, "ground_state": {"method": "r²SCAN", "program": "our DFT code", "energy_above_hull_meV_per_atom": 67, "magnetic_order": "none"}, "run_times": {"this_property": ["Our DFT code, r²SCAN single point with Bader charges (10 atoms, 528 k-points): 23 s on 16 vCPUs (Intel Xeon)."]}}